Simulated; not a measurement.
{"formula": "MoTe2", "space_group": "R3m", "property": "point defect", "of": {"defect": "Sb on Te's site", "site": ["Te", "3a", 0, 0, 0.4174]}, "method": {"name": "r²SCAN+rVV10 supercell at one k-point, searched from several starting structures in PBEsol, corrected for its size, and set against HSE06's band edges", "program": "VASP 6.6.1, with our DFT code for the band edges and the permittivity, and pydefect 0.10.1 for the correction", "known_error": "Twenty-four acceptors' levels were 0.26 eV from measured ones on average, and mostly too deep; formation energies were 0.5 eV off for Schottky and Frenkel pairs, nearly all in halides, and a like calculation of neutral oxygen vacancies was 0.8 eV off."}, "notes": ["Charges from +1 to −1 were calculated, in a supercell of 48 atoms whose images lie 10.8 Å apart. There, at one mean-value k-point, away from Γ, VASP relaxed seven defect structures with PBEsol, and then, with r²SCAN+rVV10, the best at each charge that the defect held. A relaxation stops, often at its first step in the second functional, once it is predicted to gain under 4 meV more in the first or 8 meV in the second, and that gain is counted. One that runs out of steps may have up to 50 meV left. The size correction (after Kumagai and Oba) uses a static permittivity of 9 to 20 by axis. Of two sites it is on the one that is lowest at a charge of −1, by 0.01 eV in PBEsol. Its other charges were started only there, and on another site its levels may differ.", "Only the nearest neighbours are listed, so longer bonds may be left out.", "The remaining notes are on the crystal's structure and ground state.", "Without spin–orbit coupling, a narrow gap in r²SCAN+rVV10 of a compound of Sb, Te, Hg or Tl can be too wide as well as too narrow."], "caution": "Some of these results are doubtful; see the notes after them.", "structure": {"cell": {"a": 3.546, "c": 21.336}, "sites": [["Mo", "3a", 0, 0, 0], ["Te", "3a", 0, 0, 0.2494], ["Te", "3a", 0, 0, 0.4174]], "relaxed_in": "r²SCAN+rVV10", "starting_structure": "a calculated one from the Alexandria database"}, "values": {"host_band_gap_eV": 1.25, "stable_charges": [0, -1], "transition_levels": [{"charges": "0/-1", "above_valence_band_eV": 0.08, "below_conduction_band_eV": 1.17, "kind": "shallow acceptor"}], "formation_energy_with_fermi_level_at_valence_band_top_eV": {"0": 1.16, "-1": 1.24}, "formation_energy_with_fermi_level_in_mid_gap_eV": 0.61, "growth_for_these_energies": {"favours_the_defect": "most", "chemical_potentials_from_elements_at_0_K_eV": {"Sb": -0.03, "Te": -0.34}, "in_equilibrium_with": ["solid Mo₃Te₄ from the Materials Project", "solid Mo₆Sb₁₁Te₃ from our own calculations"]}}, "ground_state": {"method": "r²SCAN+rVV10", "program": "our DFT code", "energy_above_hull_meV_per_atom": 0, "magnetic_order": "none"}, "notes_on_the_results": {"notes": ["Aligned by the mean electrostatic potential, HSE06's valence-band top lies 0.22 eV below r²SCAN+rVV10's, and its conduction-band bottom 0.12 eV above r²SCAN+rVV10's, whose gap is 0.91 eV with the supercell's settings. These values leave out spin–orbit coupling, which narrows the ground state's gap by 0.02 eV. Unless it is said below, a deep level stays put while those edges move, so its depth changes by that edge's shift.", "The level (0/−1) is shallow: no deeper state of its hole was found by a search that began in PBEsol, and a hydrogen-like model with a calculated band mass of 1.4 free-electron masses binds it by roughly 0.078 eV.", "At a charge of −1, it has 3 Mo at 2.77 Å, where Te had 3 Mo at 2.72 Å.", "With the Fermi level at the valence-band top, the formation energy is 1.39 eV at a charge of +1. By these runs that charge is never stable, and in a larger cell the defect may not keep it.", "With the Fermi level less than 0.01 eV below the conduction-band bottom its energy is below zero, so it would form until it had pushed the Fermi level back."]}, "run_times": {"this_property": ["Our DFT code, r²SCAN single point, 2 runs (3 atoms): 6 s (196 k-points) and 7 s (578 k-points) on 4 vCPUs (AMD EPYC).", "Our DFT code, r²SCAN single point with band energies, 3 runs (3 atoms): from 7 s (196 k-points, bands at 95 k-points) to 7 s (256 k-points, bands at 4 k-points) on 4 vCPUs (AMD EPYC), summing to 21 s.", "Our DFT code, HSE06 single point with band energies (3 atoms, 256 k-points, bands at 4 k-points): 49 s on 16 vCPUs (AMD EPYC).", "Our DFT code, r²SCAN DFPT Γ-point phonons, permittivity and Born charges with their ground state (3 atoms, 338 k-points, further k-points of its own for the field's response): 42 s on 4 vCPUs (AMD EPYC).", "pydefect, finite-size charge corrections, 7 runs: 3 to 4 s each on 4 vCPUs (AMD EPYC), summing to 23 s.", "Its runs, timed or not, include those on the perfect crystal, and any on an element, but not those behind its hull of competing phases."]}}